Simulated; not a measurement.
{"formula": "Zr4ZnC2", "space_group": "Cmcm", "property": "Bader charges", "method": {"name": "r²SCAN, with Bader's analysis of the density", "program": "our DFT code", "known_error": "In our tests on over 100 crystals, our DFT code's and VASP's mean charges of an element differed by 0.01 e in the median, and by about 0.3 e at most, in perchlorates, where our DFT code's match a calculation with all the electrons."}, "notes": ["Sites are numbered by element in the order of the structure's list, and are given only where an element's atoms differ by 0.05 e or more.", "A Bader charge is not an oxidation state: in a salt it's usually smaller, and in an alloy it also counts how the atoms share the space.", "Our own script averages the atoms' charges, and gives any maximum of the density on a bond between two like atoms of a non-metal or metalloid to those atoms.", "Electrons between the atoms, as in an electride, count as an atom's unless the density has a maximum there."], "structure": {"cell": {"a": 3.415, "b": 11.327, "c": 11.9}, "sites": [["Zr", "4a", 0, 0, 0], ["Zr", "4c", 0, 0.4269, 0.25], ["Zr", "8f", 0, 0.2615, 0.6072], ["Zn", "4c", 0, 0.1121, 0.25], ["C", "8f", 0, 0.3635, 0.0596]], "relaxed_in": "r²SCAN", "starting_structure": "a calculated one from the Alexandria database"}, "values": {"mean_charges_e": {"Zr": 1.52, "Zn": -1.68, "C": -2.19}, "charges_of_unlike_sites_e": {"Zr1": 1.76, "Zr2": 1.17, "Zr3": 1.57}, "mean_basin_volumes_Å3": {"Zr": 14.9, "Zn": 24.1, "C": 15.6}}, "ground_state": {"method": "r²SCAN", "program": "our DFT code", "energy_above_hull_meV_per_atom": 33, "magnetic_order": "none"}, "run_times": {"this_property": ["Our DFT code, r²SCAN single point with Bader charges (14 atoms, 450 k-points): 18 s on 16 vCPUs (AMD EPYC)."]}}